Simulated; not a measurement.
{"formula": "Ag2Cr2O7", "space_group": "C2/m", "property": "lattice thermal conductivity", "of": {"temperature_K": 600}, "method": {"name": "the phonons' Boltzmann equation with three-phonon, four-phonon and isotope scattering, and wave-like tunnelling between branches, on forces from r²SCAN", "program": "The DFT code, phono3py 4.13 and FourPhonon 1.3, with our own scripts for the force constants", "known_error": "In our tests near 300 K, some in PBEsol, crystals that were too anharmonic for this method or had imaginary modes came out at 0.3 to 4 times the measured value."}, "notes": ["The crystal is taken as perfectly ordered, and any mixing of its elements on one kind of site, as in a solid solution, would usually lower the conductivity, and greatly if their masses differ widely.", "An element's sites are numbered in the order in which the structure lists them.", "Wavevectors q are in the reciprocal axes of the conventional cell. After ≡ comes the shortest equivalent one.", "The remaining notes are on the crystal's structure and ground state.", "The gap in r²SCAN is typically 20 to 30% too narrow, by our tests."], "caution": "Some of these results are doubtful; see the notes after them.", "values": {"conductivity_W_per_m_K": null}, "structure": {"cell": {"a": 7.335, "b": 9.064, "c": 4.885, "beta": 103.07}, "sites": [["Ag", "4g", 0, 0.3042, 0], ["Cr", "4i", 0.2157, 0, 0.4097], ["O", "2c", 0, 0, 0.5], ["O", "4i", 0.3776, 0, 0.6987], ["O", "8j", 0.23, 0.147, 0.2245]], "relaxed_in": "r²SCAN", "starting_structure": "a calculated one from the Alexandria database"}, "ground_state": {"method": "r²SCAN", "program": "dft", "energy_above_hull_meV_per_atom": 0, "magnetic_order": "none"}, "notes_on_the_results": {"notes": ["The conductivity isn't settled, since at 600 K the calculated widths of its phonons are on average 47.8% of their frequencies, counting none as over 100%, and we trust this perturbation theory only up to 8%. Without four-phonon scattering, whose calculated rates are unsure once they are so high, the mean width would be 13.9%. The fitted force constants give no imaginary phonon.", "The solution itself came to 0.96 W/(m K), as a mean over directions. That and the figures below may be far off, and count as no values. In our tests, crystals that were too anharmonic mostly came out at 0.4 to 0.9 times their measured conductivities, but CuI at 4 times. The force constants were fitted to the forces in 128 randomly displaced supercells, with Born charges found by perturbation theory with r²SCAN.", "By direction, the solution came to 0.94 W/(m K) along a, 1.01 along b and 0.93 along c.", "The heat capacity is 2.63 MJ/(m³ K). In displacements as large as classical thermal motion's, the cubic forces are 23% of the harmonic ones. The strongest bonds set that figure, which says little of a loosely held atom. Over all the modes, most of which carry little heat, the phonons' widths are on average 47.8% of their frequencies, and would be 13.9% without four-phonon scattering. Four-phonon collisions make 61% of the scattering of those that carry the heat.", "Half of the heat is carried by phonons below 58 cm⁻¹, and nine tenths below 365, in a spectrum that reaches 973 and whose widest gap runs from 489 to 795. Half is carried by free paths of over 0.24 nm, in modes that hold 2.6% of the heat capacity. Half is carried by phonons that are faster than 2.0 km/s, and half by those that live longer than 0.16 ps. These medians follow whichever modes still carry the heat, so more scattering can raise them.", "By frequency, in steps of 100 cm⁻¹ from zero, the shares of the heat are 60, 21, 7, 7, 1, 0, 0, 0 and 3%, with 3% above 900. By branch, counted from the lowest at each wavevector, the first 6 carry 22, 20, 8, 1, 2 and 1%, and the other 27 together 46%.", "These are the 8 modes with the largest shares of the heat on this mesh of 770 wavevectors, each with its number of equivalent wavevectors, its frequency, speed and lifetime, and their joint share: branch 1 at q = (1/7, 1/5, 0), ×4, 18 cm⁻¹, 2.4 km/s, 3.1 ps, 3.1%; branch 2 at q = (0, 0, 1/11), ×2, 16 cm⁻¹, 2.5 km/s, 5.4 ps, 2.9%; branch 1 at q = (0, 1/5, 1/11), ×4, 11 cm⁻¹, 1.4 km/s, 6.5 ps, 2.3%; branch 1 at q = (1/7, 1/5, −1/11), ×4, 18 cm⁻¹, 2.7 km/s, 1.9 ps, 2.2%; branch 2 at q = (0, 1/5, 0), ×2, 19 cm⁻¹, 2.5 km/s, 2.9 ps, 1.9%; branch 1 at q = (1/7, 0, −1/11), ×2, 14 cm⁻¹, 1.8 km/s, 5.8 ps, 1.7%; branch 1 at q = (0, 0, 1/11), ×2, 14 cm⁻¹, 2.3 km/s, 3.8 ps, 1.7%; branch 2 at q = (1/7, 0, −1/11), ×2, 15 cm⁻¹, 2.0 km/s, 4.3 ps, 1.5%. The modes nearest Γ also stand for the longer waves that the mesh misses, so their shares, and those of the lowest frequencies, depend on the mesh. The four-phonon rates are sampled at random, so the lifetime and share of a mode that is scattered mostly that way can be far off.", "It would be 43% higher without four-phonon scattering, the same with one isotope of each element, and the same by relaxation times, which treat every collision as resisting the flow. Tunnelling between modes gives 87% of it, or 0.83 W/(m K), which is left out of the shares of the heat above. In grains of 100 nm, whose walls scatter every phonon, it is 0.95 W/(m K), or 99% as much. That includes 0.83 W/(m K) of tunnelling, which was calculated again with the walls' scattering added to the modes' widths. Of the heat in those grains, tunnelling aside, half is carried below 62 cm⁻¹ and nine tenths below 366, and the lowest three branches carry 49%. With tunnelling, the conductivity within such a grain is 0.93 W/(m K) along a, 1.01 along b and 0.93 along c. Tunnelling isn't calculated again for the mean values without four-phonon scattering and with one isotope of each element, but is held at 0.83 W/(m K).", "By the fitted force constants, the lowest optical mode at Γ is 55 cm⁻¹, moving the atoms mostly along c, with 95% of its kinetic energy on Ag; and the lowest mode of the waves that double the cell, at q = (1, 0, 1/2) ≡ (0, 1, 1/2), is 18 cm⁻¹, with 55% of its kinetic energy on Ag and 35% on O (18% on O3 and 17% on O1). Under 40 cm⁻¹ the fit can be off by tens of cm⁻¹, and can hide a weak instability. A mode can be low because its atoms are heavy, so these shares needn't show which atom is held most loosely.", "At 600 K its phonons are strongly damped. Heat then also shifts their frequencies, which is left out, and can change the value by a third or more. The widths and the four-phonon share may be too high, and the conductivity too low, since the crystal has stiff bonds, with phonons up to 973 cm⁻¹, and where such bonds swing, as in a molecular ion, this method can overstate four-phonon scattering.", "In its harmonic spectrum, by frozen waves, a mode at Γ or on the zone's boundary is too soft, beside the calculation's noise, to be sure of its frequency or that it's real."]}, "run_times": {"this_property": ["Drawing of randomly displaced supercells: 3 s on 4 vCPUs (AMD EPYC).", "r²SCAN single point, 96 runs: from 8 s (44 atoms, 12 k-points) to 24 s (55 atoms, 9 k-points) on 16 vCPUs (AMD EPYC), summing to 21 min.", "r²SCAN single point, 36 runs: from 16 s (33 atoms, 12 k-points) to 34 s (33 atoms, 18 k-points) on 4 vCPUs (AMD EPYC), summing to 15 min.", "r²SCAN DFPT permittivity and Born charges with their ground state (11 atoms, 160 k-points, further k-points of its own for the field's response): 17 s on 16 vCPUs (AMD EPYC).", "phono3py and FourPhonon, phonon Boltzmann transport with three-phonon scattering and randomly sampled four-phonon processes, after a fit of force constants to given forces (11 atoms, 770 three-phonon q-points): 6.5 min on 16 vCPUs (AMD EPYC).", "Together these used 8.4 vCPU-hours."]}}